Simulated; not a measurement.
{"formula": "AgPd2Te4", "space_group": "Fd-3m", "property": "plasma frequency and Fermi velocity", "method": {"name": "r²SCAN+rVV10", "program": "The DFT code and BoltzTraP2 26.3.1", "known_error": "In our tests on 28 metals, its plasma frequencies missed the measured ones by 13% in the median and were mostly too high, most of all in the magnets Fe and FeSn, at 1.7 and 2.6 times the measured."}, "notes": ["BoltzTraP2 interpolated the bands from 72 irreducible k-points. The sums over the Fermi surface are at 300 K, without spin–orbit coupling. The plasma frequency is Drude's, unscreened. All electrons are taken to have one mean free path λ, which isn't calculated. Correlations that make electrons heavier are left out."], "structure": {"origin_choice": 2, "cell": {"a": 11.402}, "sites": [["Ag", "8a", 0.125, 0.125, 0.125], ["Pd", "16d", 0.5, 0.5, 0.5], ["Te", "32e", 0.2633, 0.2633, 0.2633]], "relaxed_in": "r²SCAN+rVV10", "starting_structure": "a calculated one from the Alexandria database"}, "values": {"plasma_frequency_eV": 2.82, "rms_fermi_velocity_1e5_m_per_s": 3.66, "resistivity_times_mean_free_path_1e-16_ohm_m2": 24.6}, "ground_state": {"method": "r²SCAN+rVV10", "program": "dft", "energy_above_hull_meV_per_atom": 72, "magnetic_order": "none"}, "notes_on_the_results": {"notes": ["On their own k-mesh, these sums have 0.60 states per eV and atom at the Fermi level."]}, "run_times": {"this_property": ["r²SCAN+rVV10 single point with band energies (14 atoms, 5×5×5 k-mesh, bands at 16 k-points): 21 s on 4 vCPUs (Intel Xeon).", "r²SCAN+rVV10 single point with band energies, 4 runs (14 atoms, 5×5×5 k-mesh): from 13 s (bands at 29 k-points) to 58 s (bands at 320 k-points) on 16 vCPUs (Intel Xeon), summing to 2.3 min.", "BoltzTraP2, band interpolation and Boltzmann transport, 3 runs (14 atoms): from 4 s (8 bands, 16 irreducible k-points) to 6 s (9 bands, 72 irreducible k-points) on 4 vCPUs (AMD EPYC), summing to 14 s.", "Together these used 39 vCPU-minutes."]}}